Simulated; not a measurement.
{"formula": "GaAlP2S8", "space_group": "P222", "property": "orbital make-up of the electronic states", "method": {"name": "r²SCAN+rVV10, with Löwdin's projections of the states", "program": "our DFT code", "known_error": "In our tests on 61 crystals, our DFT code and VASP agreed within 0.05 eV on a centre and 1 point on a share nine times in ten, but another choice of orbitals often changes a share by 10 to 60% of itself, and typically moves a centre by 0.1 eV, or by 0.3 for an early metal's d and 0.7 for a metal's p."}, "notes": ["Our DFT code projects the states on free atoms' orbitals, made orthogonal by Löwdin's method, and our own script averages over energy, so counts and shares are approximate.", "A shell's centre is the mean energy of the middle 80% of its filled states, over all its element's atoms, and its marks are the means around their 10% and 90% points. Its count includes its share of the bonds, so a formally empty shell has one too.", "Energies are from the valence-band top, and states are counted down to −17 eV. A shell may have gaps between its marks, so its centre is a mean and needn't be a level. Weight in a distant band can pull a mark far out, and the centre too.", "The shares of the highest filled and the lowest empty state are means over any states that are degenerate with them. Those within 0.3 eV can differ, since a flatter band nearby can outweigh that state.", "The remaining notes are on the crystal's structure and ground state.", "The gap in r²SCAN+rVV10 is typically 20 to 30% too narrow, by our tests."], "caution": "Some of these results are doubtful; see the notes after them.", "values": {"filled_shells": {"Ga 4s": {"electrons_per_atom": 0.9, "centre_eV": -7.36, "lower_mark_eV": -14.5, "upper_mark_eV": -4.6}, "Ga 4p": {"electrons_per_atom": 1.6, "centre_eV": null, "lower_mark_eV": null, "upper_mark_eV": -1.7}, "Al 3p": {"electrons_per_atom": 1.6, "centre_eV": null, "lower_mark_eV": null, "upper_mark_eV": -1.7}, "P 3p": {"electrons_per_atom": 2.8, "centre_eV": null, "lower_mark_eV": null, "upper_mark_eV": -4.3}, "S 3p": {"electrons_per_atom": 4.5, "centre_eV": -2.53, "lower_mark_eV": -5.9, "upper_mark_eV": -0.6}}, "shares_within_0.3_eV_of_the_valence_band_top_percent": {"S 3p": 97, "the rest": 2}, "shares_within_0.3_eV_of_the_conduction_band_bottom_percent": {"S 3p": 49, "Ga 4s": 9, "P 3p": 6, "Al 3p": 3, "Ga 4p": 2, "the rest": 32}, "shares_of_the_highest_filled_state_percent": {"S 3p": 99, "the rest": 1}, "shares_of_the_lowest_empty_state_percent": {"S 3p": 50, "Al 3p": 5, "Ga 4p": 2, "P 3p": 2, "the rest": 41}}, "structure": {"cell": {"a": 5.649, "b": 5.728, "c": 9.343}, "sites": [["Ga", "1a", 0, 0, 0], ["Al", "1f", 0.5, 0, 0.5], ["P", "1c", 0, 0.5, 0], ["P", "1d", 0, 0, 0.5], ["S", "4u", 0.2128, 0.2781, 0.1168], ["S", "4u", 0.2252, 0.2051, 0.6199]], "relaxed_in": "r²SCAN+rVV10", "starting_structure": "a calculated one, made by putting other elements into a structure from the Materials Project or the Crystallography Open Database and relaxing it with the learned potential PET-OMat"}, "ground_state": {"method": "r²SCAN+rVV10", "program": "our DFT code", "energy_above_hull_meV_per_atom": 38, "magnetic_order": "none"}, "notes_on_the_results": {"notes": ["Part of Ga 4p lies far down, among the s bands, which pull its lower mark down to −14.7 eV, and can pull its centre too, which comes out at −6.26 eV, so neither is given as a value.", "Part of Al 3p lies far down, among the s bands, which pull its lower mark down to −14.7 eV, and can pull its centre too, which comes out at −6.60 eV, so neither is given as a value.", "Part of P 3p lies far down, among the s bands, which pull its lower mark down to −13.3 eV, and can pull its centre too, which comes out at −7.53 eV, so neither is given as a value.", "The rest of the states lies in shells that aren't named, such as most elements' outer s, or in no orbital, as between the atoms. At the lowest empty state it is so large that the named shells are a poor description.", "The remaining notes are on the crystal's structure and ground state.", "The crystal's relaxation moved far from the starting structure."]}, "run_times": {"this_property": ["Our DFT code, r²SCAN+rVV10 single point with density of states (12 atoms, 75 k-points, 600-point k-mesh for the density of states): 31 s on 16 vCPUs (AMD EPYC)."]}}